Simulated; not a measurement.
{"formula": "Ba2CaS3", "space_group": "Immm", "property": "core-level binding energy in X-ray photoemission", "of": {"line": "Ca 2p3/2"}, "method": {"name": "HSE06 without the valence electrons' spin–orbit coupling, with a core electron taken out of one atom in a supercell of 48 atoms, and the valence electrons relaxed (ΔSCF)", "program": "dft", "known_error": "In our tests without moments, this calculation in HSE06 missed 25 measured lines of B to Ti by 0.45 eV on average, mostly on the low side."}, "notes": ["The hole leaves the supercell charged. The DFT code adds 0.40 eV for its periodic images, with the electrons' permittivity of 4.5 that it gives in r²SCAN.", "Counted from the valence band's top, an energy tells as much of that top as of the atom's charge, and a spectrum that is counted from the Fermi level would lie higher.", "The energies are the calculation's own, with no measured line to set their scale. In the supercell, the DFT code's search for a lower state of the electrons was off. Satellites, vibrations and surfaces are left out.", "The remaining notes are on the crystal's structure and ground state.", "The gap in r²SCAN+rVV10 is typically 20 to 30% too narrow, by our tests."], "structure": {"cell": {"a": 4.321, "b": 6.219, "c": 13.119}, "sites": [["Ba", "4i", 0, 0, 0.3318], ["Ca", "2a", 0, 0, 0], ["S", "2d", 0.5, 0, 0.5], ["S", "4j", 0.5, 0, 0.1497]], "relaxed_in": "r²SCAN+rVV10", "starting_structure": "a calculated one from the Alexandria database"}, "values": {"binding_energy_from_the_valence_band_top_eV": 344.46, "counted_from": "the valence band's top"}, "ground_state": {"method": "r²SCAN+rVV10", "program": "dft", "energy_above_hull_meV_per_atom": 62, "magnetic_order": "none"}, "notes_on_the_results": {"notes": ["The same calculation in plain r²SCAN gives 347.30 eV. Part of that difference is the core's own, and alike in all of the element's crystals."]}, "run_times": {"this_property": ["HSE06 single point (6 atoms, 36 k-points): 12 s on 16 vCPUs (Intel Xeon).", "r²SCAN DFPT permittivity and Born charges with their ground state (6 atoms, 120 k-points, further k-points of its own for the field's response): 7 s on 16 vCPUs (AMD EPYC).", "pydefect, image-charge correction: 2 s on 4 vCPUs (AMD EPYC).", "HSE06 ΔSCF core-level binding energy from a ground state and a spin-polarised core-hole run (48 atoms, 4 k-points): 14 min on 32 vCPUs (Intel Xeon).", "r²SCAN+rVV10 single point (6 atoms, 32 k-points): 10 s on 4 vCPUs (Intel Xeon).", "r²SCAN single point (6 atoms, 32 k-points): 9 s on 4 vCPUs (Intel Xeon).", "r²SCAN ΔSCF core-level binding energy from a ground state and a spin-polarised core-hole run (48 atoms, 4 k-points): 65 s on 16 vCPUs (Intel Xeon).", "Together these used 8.0 vCPU-hours."]}}